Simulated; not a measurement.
{"formula": "RbLaCo2Cl8", "space_group": "R-3", "property": "band gap", "method": {"name": "HSE06, without phonons or spin–orbit coupling", "program": "dft", "known_error": "In our tests on 44 magnetic insulators of 3d metals, HSE06 missed the measured gap, mostly an edge of absorption, by 0.7 eV on average, and was usually too wide."}, "notes": ["HSE06's band edges were sought on its k-mesh, at points where the ground state's bands lie at or near their edges, and where its own levels pointed to a narrower gap. So a place that symmetry doesn't fix is usually taken from those bands, and is only rough.", "Excitations within a partly filled d shell can absorb light far below this gap.", "Coordinates of k are in the reciprocal axes of the conventional cell.", "The remaining notes are on the crystal's structure and ground state.", "r²SCAN+U+rVV10 can choose the wrong magnetic order, or give one to a crystal that really has none."], "caution": "The crystal's structure or ground state is in some doubt; see the notes after the results.", "structure": {"cell": {"a": 6.455, "c": 27.452}, "sites": [["Rb", "3a", 0, 0, 0], ["La", "3b", 0, 0, 0.5], ["Co", "6c", 0, 0, 0.2553], ["Cl", "6c", 0, 0, 0.3355], ["Cl", "18f", -0.0119, 0.3489, 0.4413]], "relaxed_in": "r²SCAN+U+rVV10 (U = 2.3 eV on Co)", "starting_structure": "a calculated one from the Alexandria database"}, "values": {"band_gap_eV": 4.37, "gap_type": "indirect, but nearly direct", "valence_top_at": "near k = (0.67, −0.36, 0.48)", "conduction_bottom_at": "zone-boundary point k = (0, 0.5, 1)", "least_direct_gap_eV": 4.4, "least_direct_gap_at": "near k = (0.67, −0.36, 0.48)", "sizes_of_the_largest_moments_within_atomic_spheres_μB": {"Co": 2.57}}, "ground_state": {"method": "r²SCAN+U+rVV10", "program": "dft", "energy_above_hull_meV_per_atom": 94, "band_gap_eV": 3.23, "magnetic_order": "antiferromagnetic", "kind_of_order_is_decided_in_this_method": false}, "notes_on_the_results": {"notes": ["The remaining notes are on the crystal's structure and ground state.", "The magnetic order is undecided, since the lowest states are too close to rank with confidence.", "The gap depends on the order: in r²SCAN+U+rVV10 and on the same k-points, another state, with a net moment of 6.0 μB per formula unit, has a gap that is 0.13 eV narrower."]}, "run_times": {"this_property": ["HSE06 single point with band energies (12 atoms, 25 k-points, bands at 4 k-points, spin-polarised): 60 s on 16 vCPUs (Intel Xeon)."]}}